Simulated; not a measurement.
{"formula": "K4TlBr5", "space_group": "I4/m", "property": "band gap", "method": {"name": "HSE06, without phonons or spin–orbit coupling, but for the values that name the coupling", "program": "dft", "known_error": "In our tests on ten halides of Tl or Pb, HSE06 without spin–orbit coupling missed the measured gap by 0.3 eV on average, either way."}, "notes": ["The change that spin–orbit coupling makes to the gap is from HSE06 made self-consistent with it.", "In our tests on five halides of Tl or Pb, HSE06's gap with the coupling was 0.4 to 1.0 eV narrower than the measured one.", "Coordinates of k are in the reciprocal axes of the conventional cell."], "structure": {"cell": {"a": 10.364, "c": 6.553}, "sites": [["K", "8h", 0.2006, 0.398, 0], ["Tl", "2a", 0, 0, 0], ["Br", "2b", 0, 0, 0.5], ["Br", "8h", 0.101, 0.6964, 0]], "relaxed_in": "r²SCAN+rVV10", "starting_structure": "a calculated one from the Alexandria database"}, "values": {"band_gap_eV": 4.53, "gap_type": "indirect, but nearly direct", "valence_top_at": "zone-boundary point k = (0.5, 0.5, 0.5)", "conduction_bottom_at": "zone-boundary point k = (0.5, 0, 0.5)", "least_direct_gap_eV": 4.55, "least_direct_gap_at": "zone-boundary point k = (0.5, 0, 0.5)", "band_gap_with_spin_orbit_eV": 4.07, "gap_type_with_spin_orbit": "direct, or nearly so", "least_direct_gap_with_spin_orbit_eV": 4.07}, "ground_state": {"method": "r²SCAN+rVV10", "program": "dft", "energy_above_hull_meV_per_atom": 6, "band_gap_eV": 4.08, "band_gap_with_spin_orbit_eV": 3.6, "magnetic_order": "none"}, "run_times": {"this_property": ["HSE06 single point with band energies, 2 runs (10 atoms, 3×3×3 k-mesh): 9 s (bands at 2 k-points) and 22 s (bands at 3 k-points) on 16 vCPUs.", "HSE06+SOC single point with band energies (10 atoms, 3×3×3 k-mesh, bands at 2 k-points): 98 s on 16 vCPUs (Intel Xeon).", "Together these used 34 vCPU-minutes."]}}